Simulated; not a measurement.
{"material": "amorphous SiO₂/largely crystalline HfO₂ with an oxide layer of 50% Lu and 50% P", "family": "dipole layers between amorphous silica and largely crystalline hafnia", "design": {"dopant": "P", "codopant": "Lu", "share": 50}, "added_cations_1e14_per_cm2": {"Lu": 3.63, "P": 3.63}, "method": "Learned potentials made this structure. NEP89 quenched the two films, and PET-MAD relaxed them, and then, with every mass set to 25 u, melted the middle of the stack at 5000 K, held it at 3200 K for 4.5 ps, cooled it to 1400 K in 9 ps and then to 100 K, and relaxed it. r²SCAN at 500 eV (PAW, Γ point, dipole correction) then relaxed it for up to 12 steps, towards 0.12 eV/Å. Atoms tagged 0 stayed where the potentials put them, and those tagged 2 moved as one body. The undoped stacks' and crystalline oxides' values were calculated beforehand in the DFT code, with the same PAW files. A threshold shift is the vacuum step of a blank, which is the same stack with a layer of HfO₂, less this stack's. In trials with P alone, no chain of bonds joined the silica to the hafnia in 3 of 16 cells. The shift of such a cell is that of two separate faces with the oxide between them, and not of a bonded gate stack.", "check_against_measurements": "This method missed its check: for six elements, differences between mean shifts were 0.32 V off, where 0.25 was allowed and predicting no change gives 0.44. That supports a large change's direction, and not its size. The other quantities are unchecked. No measured shift was compared for Lu. No measured shift was compared for P.", "limits": "There is no silicon channel, gate metal or fixed charge, and the layer was put at the interface by hand. The potentials have no explicit long-range electrostatics. PET-MAD's energies favour large dipoles more than r²SCAN's do, so it probably exaggerates differences between layers. The slab's free faces can set its gap. The melt's height is fixed by an assumed volume for each oxide, which the added thickness mostly repeats.", "note": "This is one small glass. Its step scatters from glass to glass by 0.6 to 1.2 V, depending on the layer, so only the mean of many is a prediction. A state's shares are as the DFT code divides it among the atoms, and another division would give other shares.", "zero_of_the_shifts": "The blank only adds HfO₂ to HfO₂, which should shift nothing, yet its vacuum step lies 0.26 ± 0.05 V from that of the stack with no layer, for an unknown cause. So the zero of these shifts is unsure by about that much, and those from the blank were mostly more negative than the measured ones.", "threshold_shift_of_all_cells_V": {"mean": -0.295, "standard_error": 0.094, "cells": 126, "mean_from_the_stack_with_no_layer": -0.034}, "r2SCAN": {"vacuum_step_hafnia_less_silica_eV": -1.177, "slab_gap_eV": 4.446, "highest_filled_state_shares": {"O": 0.94, "Si": 0.0, "Hf": 0.05, "Lu": 0.0, "P": 0.0}, "lowest_empty_state_shares": {"O": 0.42, "Si": 0.0, "Hf": 0.58, "Lu": 0.0, "P": 0.0}, "threshold_shift_V": -0.411, "largest_force_left_eV_per_angstrom": 0.105, "dopants": {"Lu": {"effective_coordination_number": 4.69, "oxygen_bond_angstrom": 2.175, "share_of_its_oxygens_on_Si": 0.22, "share_of_its_oxygens_on_Hf": 0.33}, "P": {"effective_coordination_number": 3.95, "oxygen_bond_angstrom": 1.539, "share_of_its_oxygens_on_Si": 0.0, "share_of_its_oxygens_on_Hf": 0.44}}, "Si_O_Si_bridges": 45, "oxygens_on_one_Si": 6, "O_O_bonds": 0}, "structure_from_the_learned_potentials": {"cell_angstrom": [10.5, 10.5, 30.0], "elements": "O Si O O Si O O O O O O O Si Si O O Si Si O O Si O O O O O O Si Si O Si Si O Si Si Si O Si O O O Si Si O O O O O Si Si O O Si Si O O O O O O Si O O O O Si O O O O Si O O O O Hf O O Hf O O O O O O O Hf O O O O O O Hf O O O O Hf O O O Hf Hf O O Hf Hf O O O O O O O O Hf O Hf O Hf Hf O Hf O Hf O Hf O Hf Hf O Hf O O Hf O Hf Hf O O Hf O Hf O Lu O Lu O O O O Lu O P P O O P O O O O O O P Lu O", "tags": "111010100010011100000100100111111011000101011111000100100001010010110010122222112211112221212122112212111122211111121222122221212111212122211211111111111111111111111111", "positions_angstrom": [[2.951, 5.178, 10.548], [1.817, 7.983, 12.034], [10.409, 1.774, 10.986], [10.174, 3.996, 5.424], [4.896, 1.935, 11.61], [6.128, 1.006, 5.902], [5.854, 1.302, 10.508], [4.032, 7.667, 8.526], [0.287, 7.834, 7.74], [8.171, 8.088, 8.09], [5.428, 2.728, 12.902], [9.475, 1.37, 5.816], [5.433, 10.312, 6.796], [3.097, 3.831, 9.655], [9.772, 8.598, 10.074], [8.846, 10.384, 11.806], [9.619, 8.668, 8.49], [2.504, 10.096, 7.058], [2.319, 4.42, 5.803], [2.261, 8.677, 6.256], [0.765, 8.012, 6.196], [6.889, 7.045, 10.184], [1.303, 0.606, 6.685], [10.314, 9.224, 5.585], [7.482, 4.056, 14.32], [5.412, 8.695, 6.479], [7.575, 3.194, 5.726], [2.428, 5.063, 12.111], [4.457, 9.38, 11.981], [3.977, 2.846, 10.644], [6.854, 7.369, 11.798], [8.84, 1.377, 11.151], [10.078, 4.234, 10.074], [4.936, 7.294, 7.221], [8.324, 2.698, 13.797], [0.622, 3.186, 10.736], [6.409, 2.52, 8.028], [6.594, 1.3, 9.09], [6.242, 6.45, 7.668], [1.729, 2.976, 9.562], [8.523, 5.543, 8.648], [9.476, 8.904, 11.637], [10.264, 0.127, 6.469], [8.126, 1.314, 9.676], [1.326, 3.841, 12.052], [3.144, 8.725, 12.686], [6.315, 6.109, 12.642], [5.864, 8.636, 12.254], [9.132, 2.937, 6.133], [0.816, 5.0, 6.056], [6.099, 10.469, 8.279], [2.115, 7.955, 10.429], [6.217, 2.586, 6.403], [9.75, 4.507, 8.522], [1.692, 6.453, 12.513], [9.269, 3.171, 7.737], [0.504, 5.069, 7.654], [4.152, 6.164, 6.345], [0.719, 6.55, 5.492], [4.288, 9.42, 10.401], [3.755, 4.588, 6.576], [3.634, 4.8, 13.118], [2.544, 9.824, 8.65], [3.454, 4.271, 8.139], [0.429, 8.758, 12.355], [7.463, 6.754, 8.661], [8.174, 2.473, 12.144], [4.538, 0.476, 12.482], [3.888, 0.28, 6.656], [4.923, 3.544, 6.077], [3.215, 8.648, 9.489], [9.679, 10.195, 7.932], [3.74, 0.708, 20.832], [2.675, 2.405, 22.556], [10.449, 2.396, 22.75], [4.079, 7.646, 23.046], [2.707, 0.648, 24.507], [7.959, 0.648, 24.507], [3.498, 5.137, 16.927], [6.721, 0.208, 20.096], [10.443, 5.893, 22.755], [7.953, 4.147, 24.521], [1.343, 10.204, 19.401], [5.502, 2.346, 19.709], [10.043, 5.546, 16.059], [2.488, 3.295, 16.35], [9.326, 4.143, 23.046], [2.703, 4.145, 24.516], [0.268, 0.642, 24.565], [8.764, 3.031, 16.587], [2.666, 5.891, 22.559], [5.026, 5.015, 15.66], [7.916, 5.891, 22.56], [7.575, 5.932, 20.33], [7.926, 2.407, 22.56], [10.45, 9.391, 22.747], [8.674, 6.067, 18.652], [10.321, 0.972, 17.289], [1.417, 2.396, 24.138], [7.956, 7.644, 24.511], [6.766, 7.938, 20.36], [5.514, 7.651, 24.576], [5.225, 7.644, 19.082], [10.458, 6.96, 19.409], [1.601, 7.692, 20.309], [8.173, 4.062, 20.786], [4.079, 4.147, 23.045], [6.668, 2.399, 24.143], [5.196, 9.396, 22.754], [2.023, 0.968, 15.936], [6.336, 9.073, 17.82], [4.144, 9.453, 18.924], [3.229, 4.229, 18.679], [3.77, 4.233, 21.032], [9.186, 7.497, 20.934], [0.264, 7.644, 24.571], [5.54, 4.652, 13.747], [5.519, 0.647, 24.568], [9.331, 7.642, 23.043], [5.512, 4.147, 24.574], [8.181, 9.336, 20.409], [4.085, 0.649, 23.042], [2.704, 7.644, 24.513], [6.663, 5.896, 24.146], [5.2, 2.4, 22.753], [7.318, 2.261, 20.587], [5.192, 5.899, 22.76], [2.814, 5.834, 20.144], [2.673, 9.394, 22.558], [3.222, 2.602, 20.02], [10.471, 1.059, 19.281], [5.882, 5.779, 19.394], [1.416, 9.392, 24.138], [0.317, 7.876, 15.206], [7.925, 9.394, 22.558], [5.375, 0.554, 18.668], [0.262, 4.143, 24.572], [9.336, 0.643, 23.04], [6.666, 9.396, 24.14], [4.05, 7.587, 20.811], [8.425, 2.157, 18.861], [1.412, 5.891, 24.142], [0.942, 5.333, 19.762], [2.766, 9.37, 20.412], [6.868, 7.164, 16.34], [7.922, 5.293, 16.575], [0.538, 7.399, 17.508], [5.747, 0.744, 14.451], [3.582, 1.581, 17.94], [1.271, 2.416, 19.746], [7.604, 1.409, 14.443], [9.419, 9.249, 18.863], [0.322, 2.568, 15.93], [8.251, 9.26, 16.151], [6.855, 8.7, 16.368], [0.585, 6.677, 16.085], [4.407, 1.822, 15.626], [9.124, 0.74, 20.904], [3.132, 1.86, 16.449], [3.582, 6.683, 18.274], [6.836, 3.824, 17.738], [1.975, 6.031, 15.947], [6.75, 1.35, 17.238], [9.894, 2.711, 14.151], [5.877, 9.338, 15.382], [7.662, 2.564, 17.543], [10.182, 9.397, 16.818], [8.369, 7.85, 12.193]]}, "structure_after_r2SCAN": {"cell_angstrom": [10.5, 10.5, 30.0], "elements": "O Si O O Si O O O O O O O Si Si O O Si Si O O Si O O O O O O Si Si O Si Si O Si Si Si O Si O O O Si Si O O O O O Si Si O O Si Si O O O O O O Si O O O O Si O O O O Si O O O O Hf O O Hf O O O O O O O Hf O O O O O O Hf O O O O Hf O O O Hf Hf O O Hf Hf O O O O O O O O Hf O Hf O Hf Hf O Hf O Hf O Hf O Hf Hf O Hf O O Hf O Hf Hf O O Hf O Hf O Lu O Lu O O O O Lu O P P O O P O O O O O O P Lu O", "tags": "111010100010011100000100100111111011000101011111000100100001010010110010122222112211112221212122112212111122211111121222122221212111212122211211111111111111111111111111", "positions_angstrom": [[2.958, 5.161, 10.525], [1.809, 7.957, 12.018], [10.432, 1.73, 10.929], [10.174, 3.996, 5.424], [4.881, 1.896, 11.59], [6.128, 1.006, 5.902], [5.875, 1.286, 10.512], [4.032, 7.667, 8.526], [0.287, 7.834, 7.74], [8.171, 8.088, 8.09], [5.451, 2.68, 12.867], [9.475, 1.37, 5.816], [5.433, 10.312, 6.796], [3.098, 3.81, 9.64], [9.776, 8.575, 10.07], [8.848, 10.376, 11.773], [9.619, 8.668, 8.49], [2.504, 10.096, 7.058], [2.319, 4.42, 5.803], [2.261, 8.677, 6.256], [0.765, 8.012, 6.196], [6.886, 7.054, 10.176], [1.303, 0.606, 6.685], [10.314, 9.224, 5.585], [7.514, 4.022, 14.196], [5.412, 8.695, 6.479], [7.575, 3.194, 5.726], [2.42, 5.04, 12.078], [4.447, 9.351, 11.968], [3.97, 2.811, 10.624], [6.864, 7.375, 11.785], [8.861, 1.349, 11.076], [10.085, 4.214, 10.067], [4.936, 7.294, 7.221], [8.363, 2.688, 13.645], [0.63, 3.154, 10.704], [6.409, 2.52, 8.028], [6.594, 1.3, 9.09], [6.242, 6.45, 7.668], [1.733, 2.956, 9.528], [8.523, 5.543, 8.648], [9.479, 8.895, 11.624], [10.264, 0.127, 6.469], [8.138, 1.275, 9.618], [1.343, 3.805, 12.015], [3.146, 8.676, 12.675], [6.316, 6.11, 12.61], [5.874, 8.643, 12.233], [9.132, 2.937, 6.133], [0.816, 5.0, 6.056], [6.099, 10.469, 8.279], [2.106, 7.934, 10.415], [6.217, 2.586, 6.403], [9.75, 4.507, 8.522], [1.673, 6.423, 12.483], [9.269, 3.171, 7.737], [0.504, 5.069, 7.654], [4.152, 6.164, 6.345], [0.719, 6.55, 5.492], [4.276, 9.399, 10.394], [3.755, 4.588, 6.576], [3.638, 4.773, 13.069], [2.544, 9.824, 8.65], [3.454, 4.271, 8.139], [0.438, 8.764, 12.331], [7.463, 6.754, 8.661], [8.175, 2.489, 12.003], [4.516, 0.447, 12.452], [3.888, 0.28, 6.656], [4.923, 3.544, 6.077], [3.202, 8.637, 9.481], [9.679, 10.195, 7.932], [3.654, 0.46, 20.554], [2.574, 2.161, 22.266], [10.348, 2.153, 22.461], [3.978, 7.403, 22.757], [2.606, 0.404, 24.218], [7.858, 0.405, 24.218], [3.445, 4.912, 16.701], [6.625, -0.0, 19.85], [10.342, 5.65, 22.466], [7.852, 3.904, 24.232], [1.287, 9.958, 19.066], [5.408, 2.123, 19.422], [9.958, 5.42, 15.795], [2.464, 3.065, 16.092], [9.225, 3.9, 22.757], [2.602, 3.902, 24.227], [0.167, 0.398, 24.276], [8.747, 2.859, 16.392], [2.565, 5.647, 22.269], [5.068, 4.835, 15.554], [7.815, 5.648, 22.271], [7.499, 5.702, 20.054], [7.825, 2.164, 22.271], [10.348, 9.148, 22.458], [8.615, 5.853, 18.395], [10.228, 0.769, 17.048], [1.316, 2.152, 23.849], [7.855, 7.401, 24.222], [6.668, 7.701, 20.102], [5.413, 7.408, 24.286], [5.173, 7.411, 18.786], [10.388, 6.76, 19.141], [1.52, 7.463, 20.068], [8.101, 3.829, 20.501], [3.978, 3.904, 22.756], [6.567, 2.156, 23.854], [5.094, 9.152, 22.465], [1.937, 0.74, 15.708], [6.379, 8.937, 17.65], [4.094, 9.218, 18.624], [3.142, 3.993, 18.418], [3.677, 3.999, 20.752], [9.092, 7.272, 20.657], [0.163, 7.401, 24.281], [5.545, 4.601, 13.639], [5.418, 0.404, 24.279], [9.23, 7.399, 22.754], [5.411, 3.904, 24.285], [8.08, 9.104, 20.112], [3.984, 0.406, 22.753], [2.603, 7.401, 24.224], [6.562, 5.653, 23.857], [5.099, 2.156, 22.464], [7.207, 2.042, 20.311], [5.091, 5.656, 22.47], [2.727, 5.612, 19.878], [2.572, 9.151, 22.268], [3.141, 2.364, 19.753], [10.398, 0.817, 19.032], [5.82, 5.544, 19.098], [1.314, 9.148, 23.849], [0.367, 7.708, 14.963], [7.824, 9.151, 22.269], [5.312, 0.324, 18.39], [0.16, 3.9, 24.283], [9.235, 0.4, 22.751], [6.565, 9.153, 23.851], [3.982, 7.354, 20.514], [8.341, 1.888, 18.61], [1.311, 5.648, 23.853], [0.864, 5.118, 19.441], [2.698, 9.134, 20.107], [6.718, 6.98, 16.23], [7.848, 5.106, 16.365], [0.536, 7.188, 17.261], [5.873, 0.638, 14.356], [3.476, 1.332, 17.715], [1.184, 2.181, 19.47], [7.72, 1.361, 14.287], [9.366, 9.003, 18.6], [0.29, 2.402, 15.746], [8.27, 8.944, 15.918], [6.844, 8.509, 16.196], [0.554, 6.486, 15.83], [4.345, 1.543, 15.437], [9.051, 0.476, 20.629], [3.058, 1.612, 16.221], [3.501, 6.464, 18.011], [6.784, 3.591, 17.51], [1.91, 5.771, 15.694], [6.703, 1.143, 16.924], [9.942, 2.729, 13.947], [5.881, 9.192, 15.228], [7.617, 2.348, 17.292], [10.22, 9.198, 16.585], [8.374, 7.846, 12.195]]}, "run_times": ["melt and quench of 2 cells with the learned potential PET-MAD, 64 runs (168 atoms): 2,691 to 5,800 s each on 4 vCPUs (AMD EPYC, Intel Xeon).", "r²SCAN relaxation, 128 runs (168 atoms): 142 to 1,393 s each on 16 vCPUs (AMD EPYC, Intel Xeon).", "HSE06 single point, 4 runs (168 atoms): 432 to 876 s each on 16 vCPUs (AMD EPYC, Intel Xeon)."]}